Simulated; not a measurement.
{"formula": "Cu3Fe4AmO12", "space_group": "Im-3", "property": "magnetic ground state among collinear orders", "method": {"name": "r²SCAN+U (U = 2.5 eV on Fe)", "program": "dft", "known_error": "On oxides and halides with a U in our tests, it told rightly whether a magnet has a net moment or is an antiferromagnet in 158 of 184, missed measured ordered moments by 0.3 μB on average, and gave an order to 10 of 11 that really have none."}, "notes": ["The moments are spins alone, and a site's is that within a sphere whose radius is about 0.4 of its atom's shortest bond.", "The values with spin–orbit coupling rest on a further run, with no atom moved and the spins started along c. All the others leave it out.", "Nearly all the compounds of Am from which the hull is built are copies of like elements' compounds, so a missing competing phase is likelier than usual.", "r²SCAN binds monovalent Cu in oxides too weakly against divalent Cu and the metal, by about 0.1 eV for each Cu atom in our test against measurement. So it makes Cu₂O unstable against CuO and Cu, though the real one is stable.", "A partly filled 5f shell has several states in r²SCAN, and a calculation can end in one that is up to 0.1 eV per atom above the lowest, with another gap and another ranking of the magnetic orders. In our tests against measurement, r²SCAN bound trivalent americium too weakly, by about 0.8 eV for each Am atom, and tetravalent by 0.4. So it can make americium divalent where it really isn't.", "The moments on americium are the spins alone, without the orbital moment. In trivalent americium, the usual kind, the orbital moment cancels the spin, so americium may really have no moment."], "caution": "Some of these results are doubtful; see the notes after them.", "structure": {"cell": {"a": 7.393}, "sites": [["Cu", "6b", 0, 0.5, 0.5], ["Fe", "8c", 0.25, 0.25, 0.25], ["Am", "2a", 0, 0, 0], ["O", "24g", 0, 0.1654, 0.307]], "relaxed_in": "r²SCAN+U (U = 2.5 eV on Fe)", "starting_structure": "a guess, made by putting other elements into another crystal's structure, with its cell estimated from like compounds, by learned potentials and a fit to DFT's volumes"}, "values": {"magnetic_order": "antiferromagnetic", "kind_of_order_is_decided_in_this_method": true, "net_moment_μB_per_formula_unit": 0.0, "site_moments_μB": {"Cu": [0.15, -0.15], "Fe": [3.9, -3.9], "Am": [5.37, -5.37]}, "with_spin_orbit": {"sizes_of_spin_moments_μB": {"Cu": 0.14, "Fe": 3.89, "Am": 5.11}}, "without_it_on_the_same_k_points": {"sizes_of_spin_moments_μB": {"Cu": 0.15, "Fe": 3.9, "Am": 5.37}}, "list_of_orders": [{"order": "the ground state's order (spins opposed in half of the Am–Fe pairs at 3.19 Å and all of the Fe–Fe pairs at 3.69 Å)", "energy_meV_per_magnetic_atom": -73}, {"order": "spins opposed in half of the Am–Fe pairs at 3.19 Å and 2/3 of the Fe–Fe pairs at 3.69 Å", "energy_meV_per_magnetic_atom": -32}, {"order": "spins opposed in 3/4 of the Am–Fe pairs at 3.19 Å and half of the Fe–Fe pairs at 3.69 Å", "energy_meV_per_magnetic_atom": -18.0}, {"order": "Am opposed to Fe (spins opposed in all of the Am–Fe pairs at 3.19 Å and none of the Fe–Fe pairs at 3.69 Å)", "energy_meV_per_magnetic_atom": 0}]}, "ground_state": {"method": "r²SCAN+U", "program": "dft", "energy_above_hull_meV_per_atom": 43}, "notes_on_the_results": {"notes": ["By their coarse meshes of k-points, the list's energies can be several meV off.", "Spins are opposed in half of the Am–Fe pairs at 3.20 Å and in all of the Fe–Fe pairs at 3.70 Å. The spins form (111) layers 1.1 Å apart, two up and two down.", "This is the lowest state found from 24 collinear starts. The list's distances and energies, per Fe or Am atom, are from rougher runs with fewer k-points, on the structure relaxed from parallel spins. With the two compared states relaxed and with the full k-points, this state lies 98 meV per Fe or Am atom below the state that parallel spins led to. Some spins of a parallel start turned over by themselves, so there is no relaxed parallel state to compare with. One of the rougher runs did end with its spins parallel on Fe and Am with Cu opposed, at +66 on the list's scale. The list leaves out further states, from +9.9 up.", "The electrons with a U may settle in several states, and this is the lowest that a search found in this cell.", "The ground state's Fermi level lies about 0.1 eV above a gap of about 0.5 eV, with 4 electrons between them for every 40 atoms. r²SCAN puts the filled 5f levels of americium too high and the empty ones too low, which can close a gap.", "The crystal comes out as a metal with its U, which suits insulators: a U favours moments, and an order of charges or orbitals that would open a gap can be missed.", "Spin–orbit coupling takes the ground state's density of states at the Fermi level from 0.61 to 0.33 per eV per atom. So large a change may come from a sharp peak, and is then unreliable."]}}